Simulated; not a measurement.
{"title": "Te in place of Si, by its depth in Si(001)-2×1, strained by +3.0% in its plane", "sort": "surface segregation", "process": "epitaxy on Si from the vapour, or its doping, pretreatment or contamination", "equation": "Te (deep) + Si (shallow) → Te (shallow) + Si (deep)", "surface": "Si(001)-2×1, strained by +3.0% in its plane: rows of dimers, eight to a cell. It is clean.", "series": [{"series": "surface segregation, as the dopant changes (crystal: Si; face: (001)-2×1; cover: none; strain: strained by +3.0% in its plane)", "what_changes": "the dopant", "here": "Te"}, {"series": "surface segregation, as the strain changes (dopant: Te; crystal: Si; face: (001)-2×1; cover: none)", "what_changes": "the strain", "here": "strained by +3.0% in its plane"}, {"series": "surface segregation, as the cover changes (dopant: Te; crystal: Si; face: (001)-2×1; strain: strained by +3.0% in its plane)", "what_changes": "the cover", "here": "none"}], "method": {"slab": "The slab has 14 atomic layers, and was built, before its strain, at the bulk's r²SCAN+rVV10 lattice constants. Its lowest two layers are held, as is the underside's ending of H. The top's reconstruction and cover were chosen, and weren't tested against others. The dopant was relaxed from the lattice's sites, and from those with four neighbours in the lattice also with one bond stretched. No other form, such as an interstitial, was searched for. For this record DFT relaxed all but the 64 held atoms of the slab's 256 (Si₂₂₃H₃₂Te), in a periodic cell of 15.84 by 15.84 Å at 90° (2.51 nm²) that is 30 Å high.", "dft": "Plane-wave PAW DFT in our DFT code, with a cutoff of 510 eV (around which the plane waves fade out), the single k-point (0.25, 0.25), Gaussian smearing of 0.02 eV and a dipole correction. Structures were converged on r²SCAN+rVV10's own forces, to 0.03 eV/Å unless a doubt says otherwise, by our optimiser, in which a learned potential only chooses the next point. Each energy is then a single point with a search for lower electronic states, magnetic ones included. The values in HSE06-D3(BJ), rev-vdW-DF2 and RPBE are such single points on r²SCAN+rVV10's structures, and not those methods' own minima or saddles. RPBE has no dispersion term, so can put a state that dispersion binds, as it does a large adsorbed molecule, far too high.", "search": "Each slab was relaxed by DFT from the built lattice, with no search for rebuilt forms, so a lower form may exist."}, "known_errors": ["This sort of step missed our check against measurements. Against 6 measured segregation enthalpies on Si(001) and Ge(001), r²SCAN+rVV10 was off by 0.29 eV on average (53% of their mean size), and too low in 4. On the same structures the error was 0.30 eV (53%) in HSE06-D3(BJ), 0.26 eV (47%) in rev-vdW-DF2, 0.28 eV (51%) in RPBE. Of 9 differences over 0.3 eV between those cases, r²SCAN+rVV10 had the right sign in 8, and was off by 0.39 eV (72%) on average. The references are all one laboratory's, from growth that may not have reached equilibrium, and no compound was checked.", "On our structures, mostly of non-metals, VASP's single points repeated 133 of r²SCAN+rVV10's barriers to 0.008 eV on average (1% of their mean size), and 159 reaction energies to 0.012 eV (1%). A finer k-mesh moved such values by under 0.01 eV on average (under 1%), and by 0.17 eV at most.", "Segregation energies can depend more on the k-mesh than that average, where the dopant gives a carrier. A dopant can also give its carrier to the surface's own states, and its energy then needn't have levelled off by the deep reference's layer.", "Energies are electronic ones, extrapolated to no smearing, with no zero-point, thermal or entropy terms and no spin–orbit coupling. They hold for this slab and coverage, and the slab's size wasn't varied for this case."], "doubts": ["Some of these results are doubtful; see the notes after them."], "values": [{"quantity": "segregation energy to the top atomic layer", "definition": "The neutral slab's energy with the Te atom there, less that with it in the ninth atomic layer, so it's negative where the shallower site is favoured. There is one Te atom to 251 Å² of the face, so neither state is the dilute bulk's.", "eV": {"r²SCAN+rVV10": -3.0, "HSE06-D3(BJ)": -3.06, "rev-vdW-DF2": -2.82, "RPBE": -2.92}, "agreement": "The slab's 3 methods with dispersion agree on the sign, and span 0.24 eV, or 8% of r²SCAN+rVV10's value. RPBE, without dispersion, has the same sign as r²SCAN+rVV10."}, {"quantity": "segregation energy to the second atomic layer", "definition": "As for the value before, at this site.", "eV": {"r²SCAN+rVV10": -1.18, "HSE06-D3(BJ)": -1.24, "rev-vdW-DF2": -1.15, "RPBE": -1.23}, "agreement": "The slab's 3 methods with dispersion agree on the sign, and span 0.09 eV, or 8% of r²SCAN+rVV10's value. RPBE, without dispersion, has the same sign as r²SCAN+rVV10."}, {"quantity": "segregation energy to the third atomic layer (between the dimer rows)", "definition": "As for the value before, at this site.", "eV": {"r²SCAN+rVV10": -0.78, "HSE06-D3(BJ)": -0.78, "rev-vdW-DF2": -0.69, "RPBE": -0.79}, "agreement": "The slab's 3 methods with dispersion agree on the sign, and span 0.09 eV, or 12% of r²SCAN+rVV10's value. RPBE, without dispersion, has the same sign as r²SCAN+rVV10."}, {"quantity": "segregation energy to the third atomic layer (under a dimer row)", "definition": "As for the value before, at this site.", "eV": {"r²SCAN+rVV10": -0.68, "HSE06-D3(BJ)": -0.73, "rev-vdW-DF2": -0.66, "RPBE": -0.7}, "agreement": "The slab's 3 methods with dispersion agree on the sign, and span 0.07 eV, or 10% of r²SCAN+rVV10's value. RPBE, without dispersion, has the same sign as r²SCAN+rVV10."}, {"quantity": "segregation energy to the fourth atomic layer (between the dimer rows)", "definition": "As for the value before, at this site.", "eV": {"r²SCAN+rVV10": -0.69, "HSE06-D3(BJ)": -0.71, "rev-vdW-DF2": -0.6, "RPBE": -0.68}, "agreement": "The slab's 3 methods with dispersion agree on the sign, and span 0.11 eV, or 16% of r²SCAN+rVV10's value. RPBE, without dispersion, has the same sign as r²SCAN+rVV10."}, {"quantity": "segregation energy to the fourth atomic layer (under a dimer row)", "definition": "As for the value before, at this site.", "eV": {"r²SCAN+rVV10": -1.82, "HSE06-D3(BJ)": -1.55, "rev-vdW-DF2": -1.42, "RPBE": -1.52}, "agreement": "The slab's 3 methods with dispersion agree on the sign, and span 0.40 eV, or 22% of r²SCAN+rVV10's value. RPBE, without dispersion, has the same sign as r²SCAN+rVV10."}, {"quantity": "segregation energy to the sixth atomic layer", "definition": "As for the value before, at this site.", "eV": {"r²SCAN+rVV10": -0.39, "HSE06-D3(BJ)": -0.43, "rev-vdW-DF2": -0.33, "RPBE": -0.39}, "agreement": "The slab's 3 methods with dispersion agree on the sign, and span 0.10 eV, or 26% of r²SCAN+rVV10's value. RPBE, without dispersion, has the same sign as r²SCAN+rVV10."}], "notes": ["HSE06-D3(BJ)'s values are less sure, since the program warned of the state “Te in the second atomic layer”, the state “Te in the third atomic layer (between the dimer rows)”, the state “Te in the third atomic layer (under a dimer row)”, the state “Te in the fourth atomic layer (between the dimer rows)”, the state “Te in the fourth atomic layer (under a dimer row)”, the state “Te in the sixth atomic layer” and the state “Te in the ninth atomic layer” (dispersion reference change, gap may close).", "rev-vdW-DF2's values are less sure, since the program warned of the state “Te in the third atomic layer (between the dimer rows)” (unconfirmed state).", "In rev-vdW-DF2 the atoms' moments differ much from r²SCAN+rVV10's in the state “Te in the ninth atomic layer”.", "RPBE's values are less sure, since the program warned of the state “Te in the third atomic layer (between the dimer rows)”, the state “Te in the fourth atomic layer (between the dimer rows)” and the state “Te in the sixth atomic layer” (unconfirmed state)."], "states": {"about": "All of these are r²SCAN+rVV10's, unless a key names another method. An atom's number is its place in the cell, and a bonded neighbour is any atom within about 1.3 times the sum of the covalent radii, which at a saddle can be a mere contact. Bader's charges are left out where their basins were doubtful, and on a slab with covalent bonds between like atoms, where their signs can mislead. Löwdin's are on another scale, and are too positive by the electrons that their orbitals miss, as their mean shows. Atoms' moments are Hirshfeld's. A slab's gap and edges are those of the whole thin slab at its k-points, surface states and underside included, so they aren't the material's own. Those points omit Γ, so they can overstate even the slab's gap, and serve only to compare states. The dipole is the whole cell's, and is positive where its positive end is on top.", "each": [{"state": "Te in the top atomic layer", "formula": "Si₂₂₃H₃₂Te", "forms_relaxed_by_dft": 2, "bonded_neighbours_Å": {"Te11": "Si23 2.65, Si27 2.65, Si12 2.73"}, "loewdin_charges_e": {"Te11": 0.2, "mean of all atoms": 0.04}, "gap_eV": {"r²SCAN+rVV10": 0.34, "HSE06-D3(BJ)": 0.69}, "band_edges_from_the_vacuum_eV": {"r²SCAN+rVV10": {"highest_filled": -5.22, "lowest_empty": -4.88}, "HSE06-D3(BJ)": {"highest_filled": -5.38, "lowest_empty": -4.69}}, "dipole_e_Å": -0.35, "positions_Å": "Te11 8.58 7.92 24.35; Si12 11.31 7.92 24.43; Si23 8.07 5.80 22.84; Si27 8.07 10.04 22.84"}, {"state": "Te in the second atomic layer", "formula": "Si₂₂₃H₃₂Te", "forms_relaxed_by_dft": 5, "bonded_neighbours_Å": {"Te23": "Si39 2.64, Si11 2.67, Si38 2.69, Si7 2.76"}, "loewdin_charges_e": {"Te23": 0.34, "mean of all atoms": 0.04}, "gap_eV": {"r²SCAN+rVV10": 0.18, "HSE06-D3(BJ)": 0.38}, "band_edges_from_the_vacuum_eV": {"r²SCAN+rVV10": {"highest_filled": -5.11, "lowest_empty": -4.93}, "HSE06-D3(BJ)": {"highest_filled": -5.13, "lowest_empty": -4.75}}, "dipole_e_Å": -0.43, "positions_Å": "Si7 8.78 3.66 24.50; Si11 9.20 8.25 23.24; Te23 7.98 5.87 23.06; Si38 5.74 5.94 21.57; Si39 10.04 5.86 21.40"}, {"state": "Te in the third atomic layer (between the dimer rows)", "formula": "Si₂₂₃H₃₂Te", "forms_relaxed_by_dft": 3, "bonded_neighbours_Å": {"Te38": "Si58 2.69, Si54 2.69, Si22 2.74, Si23 2.74"}, "loewdin_charges_e": {"Te38": 0.36, "mean of all atoms": 0.04}, "moments_muB": {"cell": 0.0, "Si8": 0.19, "Si9": -0.19, "Si11": 0.16, "Si6": -0.16}, "gap_eV": {"r²SCAN+rVV10": 0.37, "HSE06-D3(BJ)": 0.51}, "band_edges_from_the_vacuum_eV": {"r²SCAN+rVV10": {"highest_filled": -5.13, "lowest_empty": -4.76}, "HSE06-D3(BJ)": {"highest_filled": -5.1, "lowest_empty": -4.59}}, "dipole_e_Å": -0.58, "positions_Å": "Si22 3.51 6.08 23.08; Si23 8.36 5.80 23.08; Te38 5.94 5.94 21.82; Si54 5.92 3.77 20.23; Si58 5.96 8.11 20.23"}, {"state": "Te in the third atomic layer (under a dimer row)", "formula": "Si₂₂₃H₃₂Te", "forms_relaxed_by_dft": 3, "bonded_neighbours_Å": {"Te39": "Si55 2.60, Si59 2.60, Si24 2.65, Si23 2.65"}, "loewdin_charges_e": {"Te39": 0.5, "mean of all atoms": 0.04}, "moments_muB": {"cell": 0.0}, "gap_eV": {"r²SCAN+rVV10": 0.12, "HSE06-D3(BJ)": 0.25}, "band_edges_from_the_vacuum_eV": {"r²SCAN+rVV10": {"highest_filled": -5.02, "lowest_empty": -4.9}, "HSE06-D3(BJ)": {"highest_filled": -4.99, "lowest_empty": -4.74}}, "dipole_e_Å": -0.5, "positions_Å": "Si23 7.94 5.87 23.08; Si24 11.86 6.01 23.08; Te39 9.90 5.94 21.30; Si55 9.89 3.70 19.99; Si59 9.90 8.18 19.99"}, {"state": "Te in the fourth atomic layer (between the dimer rows)", "formula": "Si₂₂₃H₃₂Te", "forms_relaxed_by_dft": 3, "bonded_neighbours_Å": {"Te58": "Si75 2.69, Si42 2.70, Si38 2.70, Si74 2.70"}, "loewdin_charges_e": {"Te58": 0.37, "mean of all atoms": 0.04}, "moments_muB": {"cell": 0.0, "Si9": 0.17, "Si8": -0.16, "Si11": -0.16, "Si6": 0.15}, "gap_eV": {"r²SCAN+rVV10": 0.32, "HSE06-D3(BJ)": 0.45}, "band_edges_from_the_vacuum_eV": {"r²SCAN+rVV10": {"highest_filled": -5.14, "lowest_empty": -4.81}, "HSE06-D3(BJ)": {"highest_filled": -5.11, "lowest_empty": -4.66}}, "dipole_e_Å": -0.73, "positions_Å": "Si38 5.93 5.69 21.92; Si42 5.93 10.14 21.92; Te58 5.96 7.92 20.38; Si74 3.81 7.92 18.74; Si75 8.10 7.92 18.75"}, {"state": "Te in the fourth atomic layer (under a dimer row)", "formula": "Si₂₂₃H₃₂Te", "forms_relaxed_by_dft": 3, "bonded_neighbours_Å": {"Te59": "Si76 2.56, Si75 2.56, Si39 3.12, Si43 3.13"}, "loewdin_charges_e": {"Te59": 0.06, "mean of all atoms": 0.04}, "moments_muB": {"cell": 0.0, "Si11": 0.4, "Si1": -0.15, "Si9": -0.15, "Si6": -0.15}, "gap_eV": {"r²SCAN+rVV10": 0.2, "HSE06-D3(BJ)": 0.31}, "band_edges_from_the_vacuum_eV": {"r²SCAN+rVV10": {"highest_filled": -4.93, "lowest_empty": -4.73}, "HSE06-D3(BJ)": {"highest_filled": -4.88, "lowest_empty": -4.57}}, "dipole_e_Å": -0.42, "positions_Å": "Si39 9.91 5.25 21.91; Si43 9.92 10.59 21.91; Te59 9.92 7.92 20.28; Si75 7.79 7.92 18.84; Si76 12.04 7.92 18.84"}, {"state": "Te in the sixth atomic layer", "formula": "Si₂₂₃H₃₂Te", "forms_relaxed_by_dft": 3, "bonded_neighbours_Å": {"Te87": "Si102 2.63, Si75 2.67, Si103 2.67, Si71 2.68"}, "loewdin_charges_e": {"Te87": 0.39, "mean of all atoms": 0.04}, "moments_muB": {"cell": 0.0, "Si1": -0.14, "Si3": 0.14, "Si8": 0.14, "Si6": -0.14}, "gap_eV": {"r²SCAN+rVV10": 0.26, "HSE06-D3(BJ)": 0.38}, "band_edges_from_the_vacuum_eV": {"r²SCAN+rVV10": {"highest_filled": -5.13, "lowest_empty": -4.87}, "HSE06-D3(BJ)": {"highest_filled": -5.1, "lowest_empty": -4.72}}, "dipole_e_Å": -1.08, "positions_Å": "Si71 7.87 3.72 19.09; Si75 7.90 8.15 19.09; Te87 7.87 5.94 17.60; Si102 5.72 5.94 16.07; Si103 10.11 5.94 16.15"}, {"state": "Te in the ninth atomic layer", "formula": "Si₂₂₃H₃₂Te", "forms_relaxed_by_dft": 3, "bonded_neighbours_Å": {"Te139": "Si151 2.66, Si155 2.66, Si122 2.68, Si123 2.70"}, "loewdin_charges_e": {"Te139": 0.36, "mean of all atoms": 0.04}, "moments_muB": {"cell": 0.0, "Si2": 0.11}, "gap_eV": {"r²SCAN+rVV10": 0.1, "HSE06-D3(BJ)": 0.12}, "band_edges_from_the_vacuum_eV": {"r²SCAN+rVV10": {"highest_filled": -5.09, "lowest_empty": -4.99}, "HSE06-D3(BJ)": {"highest_filled": -5.03, "lowest_empty": -4.91}}, "dipole_e_Å": -1.34, "positions_Å": "Si122 5.69 7.92 15.07; Si123 10.16 7.91 15.14; Te139 7.94 7.92 13.61; Si151 7.92 5.72 12.12; Si155 7.92 10.12 12.12"}]}, "notes_on_the_results": {"doubts": ["As DFT relaxed the state “Te in the top atomic layer”, Te11–Si39 and Te11–Si43 parted.", "As DFT relaxed the state “Te in the fourth atomic layer (under a dimer row)”, Si7–Si39 and Si15–Si43 formed.", "The slab is bonded otherwise in the state “Te in the second atomic layer” than in “Te in the ninth atomic layer” (Si11–Si43 formed), so the energy between them includes that rebuilding.", "The slab is bonded otherwise in the state “Te in the fourth atomic layer (under a dimer row)” than in “Te in the ninth atomic layer” (Si8–Si39 and Si16–Si43 formed), so the energy between them includes that rebuilding.", "The program warned of the electronic state or energy of the state “Te in the third atomic layer (between the dimer rows)” (unconfirmed state).", "The program warned of the electronic state or energy of the state “Te in the fourth atomic layer (between the dimer rows)” (unconfirmed state).", "The program warned of the electronic state or energy of the state “Te in the sixth atomic layer” (unconfirmed state)."]}, "run_times": ["r²SCAN+rVV10 relaxation in our DFT code, with the learned potential PET-MAD choosing the steps, 41 runs (256 atoms): 173 to 1,579 s each on 16 vCPUs (AMD EPYC, Intel Xeon).", "r²SCAN+rVV10 single point in our DFT code, with a search for lower electronic states, 35 runs (256 atoms): 431 to 4,541 s each on 16 vCPUs (AMD EPYC, AMD EPYC 9755, Intel Xeon, Intel Xeon Platinum 8488C).", "a run of our DFT code that needed more memory, 6 runs (256 atoms): 214 to 957 s each on 16 vCPUs (AMD EPYC, Intel Xeon).", "r²SCAN+rVV10 single point in our DFT code, with a search for lower electronic states, 6 runs (256 atoms): 586 to 2,073 s each on 32 vCPUs (AMD EPYC, Intel Xeon).", "rev-vdW-DF2 single point in our DFT code, with a search for lower electronic states, 8 runs (256 atoms): 277 to 947 s each on 16 vCPUs (AMD EPYC, AMD EPYC 9755, Intel Xeon, Intel Xeon 6975P-C).", "RPBE single point in our DFT code, with a search for lower electronic states, 8 runs (256 atoms): 443 to 2,701 s each on 16 vCPUs (AMD EPYC, AMD EPYC 9755, Intel Xeon, Intel Xeon 6975P-C).", "HSE06-D3(BJ) single point in our DFT code, with a search for lower electronic states, 8 runs (256 atoms): 37 to 64 s each on one H100."]}